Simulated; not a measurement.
{"formula": "La5CoGe2", "space_group": "Pnma", "property": "relaxed structure and formation energy", "method": {"name": "r²SCAN", "program": "dft", "known_error": "On magnetic metals in our tests, it missed measured formation enthalpies by 0.08 eV per atom and volumes by 2% on average. Its competing phases and elements may have used any of our builds. Put on one zero, their energies agreed within 0.13 meV per atom in nine of ten, but about one magnetic run in fifty ended in another state."}, "notes": ["A learned potential took the relaxation's first steps, and DFT finished it. No distortion of lower symmetry was looked for, except any that an order of spins or orbitals brings, so the crystal may be unstable against one.", "The hull is built from a list of measured and predicted phases of these elements, in the same method. Most of those were relaxed by a learned potential and then loosely by DFT, which in a few left the potential's cell as it was.", "In our tests the cohesive energies of 22 transition metals missed by 0.4 eV per atom on average, and a compound carries its elements' errors in proportion.", "The states at the Fermi level are averaged over about 0.1 eV.", "A label such as La1 counts that element's sites, in the structure's order.", "The formation energy is relative to double hcp La, ferromagnetic fcc Co (lower in r²SCAN than its usual form) and diamond Ge.", "Our list of phases has no other structure of this formula, so none was compared.", "r²SCAN puts the magnetic metals Cr, Fe and Co too low in energy beside many of their compounds, so one that has been made can seem unstable, most of all where that element is among its competing phases. In our tests, the formation energies of CoSb, Co₂P, Zr₂Co, HfCo₂, FeGe, FeSi and Cr₃Si lay about 0.1 to 0.2 eV per atom above measured ones, but those of Pt's alloys with Cr or Fe (CrPt₃, FePt, FePt₃ and Fe₃Pt) lay about as far below."], "caution": "Some of these results are doubtful; see the notes after them.", "structure": {"cell": {"a": 12.742, "b": 8.791, "c": 8.124}, "sites": [["La", "4c", -0.0004, 0.25, 0.0387], ["La", "4c", 0.2083, 0.25, 0.6577], ["La", "4c", 0.2866, 0.25, 0.1739], ["La", "8d", 0.0656, 0.5198, 0.3285], ["Co", "4c", 0.0191, 0.25, 0.4304], ["Ge", "8d", 0.1716, 0.0044, 0.9478]], "relaxed_in": "r²SCAN", "before_relaxation": {"source": "a calculated one from the Alexandria database", "space_group": "Pnma", "cell": {"a": 12.594, "b": 8.851, "c": 8.124}, "sites": [["La", "4c", 0.0007, 0.25, 0.041], ["La", "4c", 0.2056, 0.25, 0.6513], ["La", "4c", 0.2879, 0.25, 0.1701], ["La", "8d", 0.0681, 0.5256, 0.3253], ["Co", "4c", 0.0182, 0.25, 0.4279], ["Ge", "8d", 0.1719, 0.0042, 0.943]]}}, "values": {"formation_energy_eV_per_atom": -0.605, "energy_above_hull_meV_per_atom": 0, "cohesive_energy_eV_per_atom": 4.62, "band_gap_eV": 0.0, "states_at_fermi_level_per_eV_per_atom": 0.4, "unenhanced_sommerfeld_coefficient_mJ_per_K2_per_mol_of_atoms": 0.94, "density_g_per_cm3": 6.56, "volume_Å3_per_atom": 28.44, "magnetic_order": "antiferromagnetic", "kind_of_order_is_decided_in_this_method": false, "net_moment_μB_per_formula_unit": 0.0, "dimensions_of_bonding": 3, "is_polar": false, "nearest_neighbours_Å": {"La–Co": 2.58, "La–Ge": 3.13}, "neighbours": {"La1": "4 Ge (2 at 3.13 and 2 at 3.16 Å), 1 Co at 3.19 Å and 8 La at 3.45 to 4.08 Å", "La2": "1 Co at 3.04 Å, 4 Ge (2 at 3.20 and 2 at 3.23 Å) and 9 La at 3.78 to 4.08 Å", "La3": "1 Co at 3.08 Å, 4 Ge (2 at 3.19 and 2 at 3.20 Å) and 7 La at 3.58 to 4.05 Å [1 more Co at 4.00 Å]", "La4": "2 Co at 2.58 and 3.02 Å, 9 La at 3.27 to 4.05 Å and 3 Ge (1 at 3.38, 1 at 3.49 and 1 at 3.77 Å)", "Co": "7 La (2 at 2.58 and 5 at 3.02 to 3.19 Å, the nearest two 134° apart)", "Ge": "9 La at 3.13 to 3.77 Å"}, "lowest_mixture_of_other_formulas": [{"formula": "La7Ge3", "space_group": "P6_3mc", "share_of_atoms": 0.556, "formation_energy_eV_per_atom": -0.696, "structure_is_from": "Alexandria"}, {"formula": "LaCo", "space_group": "P6_3/mmc", "share_of_atoms": 0.25, "formation_energy_eV_per_atom": -0.07, "structure_is_from": "our own calculations"}, {"formula": "La4Ge3", "space_group": "I-43d", "share_of_atoms": 0.194, "formation_energy_eV_per_atom": -0.974, "structure_is_by_analogy": true}], "energy_above_that_mixture_meV_per_atom": -11}, "notes_on_the_results": {"notes": ["The relaxed crystal is itself among the listed phases, one from Alexandria.", "The magnetic order is undecided, since the lowest states are too close to rank with confidence. Only some starts reach its moments, and DFT often gives such a metal moments that the real one lacks, so this one's may not be real."]}, "run_times": {"relaxation_and_ground_state": ["The learned potential PET-OMat, first guess at the structure, which DFT may not use (32 atoms): 12 s on 4 vCPUs (AMD EPYC).", "r²SCAN single point, 16 runs: from 31 s (32 atoms, 75 k-points, light settings) to 8.5 min (64 atoms, 32 k-points, spin-polarised, light settings) on 16 vCPUs, summing to 43 min.", "r²SCAN relaxation (32 atoms, 48 k-points, 6 steps): 85 s on 16 vCPUs (Intel Xeon).", "r²SCAN single point with band energies (32 atoms, 96 k-points, bands at 72 k-points, spin-polarised): 13 min on 16 vCPUs (Intel Xeon).", "Together these used 15 vCPU-hours."]}}